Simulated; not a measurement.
{"material": "amorphous SiO₂/largely crystalline HfO₂ with an oxide layer of 75% B and 25% Ti", "family": "dipole layers between amorphous silica and largely crystalline hafnia", "design": {"dopant": "B", "codopant": "Ti", "share": 25}, "added_cations_1e14_per_cm2": {"B": 5.44, "Ti": 1.81}, "method": "Learned potentials made this structure. NEP89 quenched the two films, and PET-MAD relaxed them, and then, with every mass set to 25 u, melted the middle of the stack at 5000 K, held it at 3200 K for 4.5 ps, cooled it to 1400 K in 9 ps and then to 100 K, and relaxed it. r²SCAN at 500 eV (PAW, Γ point, dipole correction) then relaxed it for up to 12 steps, towards 0.12 eV/Å. Atoms tagged 0 stayed where the potentials put them, and those tagged 2 moved as one body. The undoped stacks' and crystalline oxides' values were calculated beforehand in the DFT code, with the same PAW files. A threshold shift is the vacuum step of a blank, which is the same stack with a layer of HfO₂, less this stack's.", "check_against_measurements": "This method missed its check: for six elements, differences between mean shifts were 0.32 V off, where 0.25 was allowed and predicting no change gives 0.44. That supports a large change's direction, and not its size. The other quantities are unchecked. No measured shift was compared for B. Measured with Ti alone, in other stacks: about +0.25 V for 1 nm of its oxide (Maeng et al., Applied Physics Letters 96, 082905, 2010).", "limits": "There is no silicon channel, gate metal or fixed charge, and the layer was put at the interface by hand. The potentials have no explicit long-range electrostatics. PET-MAD's energies favour large dipoles more than r²SCAN's do, so it probably exaggerates differences between layers. The slab's free faces can set its gap. The melt's height is fixed by an assumed volume for each oxide, which the added thickness mostly repeats.", "note": "This is one small glass. Its step scatters from glass to glass by 0.6 to 1.2 V, depending on the layer, so only the mean of many is a prediction. A state's shares are as the DFT code divides it among the atoms, and another division would give other shares.", "zero_of_the_shifts": "The blank only adds HfO₂ to HfO₂, which should shift nothing, yet its vacuum step lies 0.26 ± 0.05 V from that of the stack with no layer, for an unknown cause. So the zero of these shifts is unsure by about that much, and those from the blank were mostly more negative than the measured ones. This layer's mean shift is negative from the blank and positive from the stack with no layer, so the calculation doesn't show which way it moves a threshold.", "threshold_shift_of_all_cells_V": {"mean": -0.088, "standard_error": 0.072, "cells": 128, "mean_from_the_stack_with_no_layer": 0.177}, "r2SCAN": {"vacuum_step_hafnia_less_silica_eV": -1.475, "slab_gap_eV": 3.254, "highest_filled_state_shares": {"O": 0.94, "Si": 0.0, "Hf": 0.05, "B": 0.01, "Ti": 0.0}, "lowest_empty_state_shares": {"O": 0.19, "Si": 0.0, "Hf": 0.04, "B": 0.03, "Ti": 0.74}, "threshold_shift_V": -0.383, "largest_force_left_eV_per_angstrom": 0.053, "dopants": {"B": {"effective_coordination_number": 2.97, "oxygen_bond_angstrom": 1.371, "share_of_its_oxygens_on_Si": 0.29, "share_of_its_oxygens_on_Hf": 0.41}, "Ti": {"effective_coordination_number": 4.31, "oxygen_bond_angstrom": 1.867, "share_of_its_oxygens_on_Si": 0.12, "share_of_its_oxygens_on_Hf": 0.25}}, "Si_O_Si_bridges": 45, "oxygens_on_one_Si": 6, "O_O_bonds": 0}, "structure_from_the_learned_potentials": {"cell_angstrom": [10.5, 10.5, 29.0], "elements": "O O Si O Si O O O O O Si Si O O O O O O O Si O O Si O O O O O Si O O O O Si O Si O Si O O Si O O O Si O O O Si O Si Si Si Si Si O O O O O O O O O Si Si Si Si O Si O Si Hf O O O Hf Hf O O O O O O Hf Hf O O O O O O O O O O O O O O O Hf Hf O O Hf Hf O O Hf Hf O O O Hf O O Hf Hf Hf O Hf O O O O O Hf O O Hf Hf O Hf O O O O Hf Hf O O Hf Hf O O O O O O B B O B Ti B O O O B O O Ti O B", "tags": "000100110111100000111011001101010000010101100100101111111100111110000000112212212121222121111221222222112111122221221122112121122211211112121112111111111111111111111", "positions_angstrom": [[3.497, 2.172, 6.394], [4.709, 10.22, 8.721], [0.591, 2.062, 8.756], [7.558, 2.652, 9.514], [2.102, 1.363, 6.404], [1.678, 7.81, 5.296], [0.712, 1.985, 10.412], [3.126, 3.445, 11.86], [9.574, 1.588, 8.412], [8.527, 0.439, 10.6], [6.832, 4.04, 9.896], [9.233, 3.094, 13.525], [5.461, 3.688, 10.695], [1.025, 2.388, 5.738], [9.637, 4.157, 6.487], [4.038, 8.484, 5.948], [7.383, 0.137, 8.363], [5.687, 0.768, 6.554], [4.689, 7.568, 11.009], [4.188, 4.497, 11.275], [10.439, 6.144, 10.436], [10.448, 8.305, 9.029], [4.722, 0.998, 9.701], [7.62, 5.048, 10.905], [1.365, 6.654, 7.676], [8.922, 6.267, 8.107], [8.173, 7.514, 10.253], [2.322, 7.791, 9.946], [2.509, 8.99, 6.054], [9.227, 6.564, 12.418], [2.26, 10.498, 5.528], [3.42, 1.198, 10.592], [4.19, 7.248, 8.324], [8.236, 1.189, 9.231], [9.948, 6.637, 5.761], [6.011, 10.142, 7.695], [7.526, 5.428, 6.067], [3.729, 7.004, 9.846], [5.747, 3.474, 6.468], [5.031, 9.567, 12.856], [4.978, 2.168, 7.008], [9.031, 1.991, 14.686], [0.263, 3.068, 12.873], [4.911, 2.234, 8.651], [9.001, 5.64, 6.615], [6.72, 7.06, 12.505], [5.216, 6.1, 6.428], [1.629, 1.094, 7.952], [0.668, 1.706, 12.032], [0.963, 3.523, 8.115], [5.113, 6.953, 12.465], [9.486, 7.048, 9.411], [5.748, 0.427, 12.415], [3.384, 1.87, 12.079], [7.877, 6.536, 11.528], [3.547, 5.412, 10.104], [4.67, 5.408, 12.507], [2.055, 1.21, 12.689], [6.573, 4.87, 8.521], [2.074, 9.091, 7.606], [7.275, 0.311, 12.955], [5.88, 0.674, 10.808], [8.305, 2.574, 12.286], [4.742, 1.608, 12.925], [8.51, 0.942, 12.115], [6.244, 4.941, 6.914], [4.938, 7.596, 6.956], [1.471, 7.997, 8.602], [6.199, 8.6, 7.228], [1.042, 6.544, 6.077], [1.518, 5.007, 5.794], [0.704, 3.779, 6.513], [9.911, 8.866, 19.653], [4.586, 2.697, 19.836], [6.314, 6.548, 21.889], [9.814, 4.025, 21.699], [6.261, 3.886, 19.573], [8.064, 5.433, 22.181], [8.06, 9.312, 23.635], [8.148, 10.372, 19.923], [6.314, 4.024, 21.697], [8.074, 5.191, 20.031], [2.813, 6.548, 21.891], [9.782, 2.067, 18.218], [4.563, 5.434, 22.181], [1.062, 0.186, 22.167], [8.067, 6.873, 23.701], [7.901, 2.72, 19.664], [9.813, 1.305, 21.881], [3.208, 7.89, 17.644], [8.088, 7.833, 19.884], [1.072, 4.001, 17.445], [4.494, 5.251, 19.997], [4.561, 9.313, 23.639], [4.564, 6.872, 23.704], [1.05, 5.069, 20.05], [6.311, 9.276, 21.685], [4.562, 4.059, 23.65], [9.814, 6.551, 21.879], [4.561, 1.617, 23.696], [9.814, 9.279, 21.683], [6.314, 8.023, 23.272], [4.626, 6.551, 18.308], [4.545, 10.404, 20.119], [2.813, 9.274, 21.685], [7.998, 6.444, 18.409], [9.936, 3.725, 19.55], [1.152, 2.578, 19.836], [6.164, 10.474, 18.217], [1.062, 5.433, 22.18], [9.814, 8.021, 23.266], [1.064, 4.06, 23.652], [1.063, 1.617, 23.698], [3.426, 4.95, 17.671], [2.813, 8.022, 23.272], [2.812, 1.3, 21.88], [9.544, 5.041, 17.885], [4.528, 1.163, 18.575], [9.813, 2.767, 23.279], [6.313, 2.766, 23.277], [1.541, 0.723, 16.336], [1.071, 1.149, 18.266], [8.062, 4.059, 23.653], [2.869, 2.372, 17.983], [2.812, 4.024, 21.696], [1.075, 7.839, 19.627], [0.598, 8.568, 16.094], [4.562, 0.184, 22.165], [1.058, 6.872, 23.701], [6.313, 1.3, 21.883], [7.945, 1.163, 18.343], [2.675, 3.938, 19.542], [8.063, 1.617, 23.7], [2.763, 8.861, 19.602], [1.04, 10.391, 19.994], [6.34, 5.209, 18.045], [2.094, 4.044, 14.892], [1.062, 9.312, 23.638], [2.368, 9.452, 16.311], [8.063, 0.187, 22.166], [4.565, 7.867, 19.867], [6.342, 7.673, 18.005], [6.327, 9.011, 19.595], [2.813, 2.766, 23.275], [2.944, 10.325, 18.163], [4.586, 3.016, 16.018], [3.65, 9.561, 14.832], [6.853, 2.607, 15.416], [10.196, 9.918, 17.872], [0.326, 5.709, 15.924], [5.864, 2.722, 16.343], [4.34, 8.942, 13.866], [0.945, 5.898, 12.671], [0.166, 4.954, 17.046], [2.878, 3.65, 16.486], [10.196, 8.744, 17.062], [9.309, 4.535, 14.185], [10.053, 0.619, 12.513], [4.39, 7.577, 13.778], [10.414, 6.21, 11.822], [6.152, 2.444, 17.718], [8.031, 0.782, 16.405], [0.638, 4.982, 14.258], [9.371, 7.806, 17.633], [7.974, 1.766, 15.514]]}, "structure_after_r2SCAN": {"cell_angstrom": [10.5, 10.5, 29.0], "elements": "O O Si O Si O O O O O Si Si O O O O O O O Si O O Si O O O O O Si O O O O Si O Si O Si O O Si O O O Si O O O Si O Si Si Si Si Si O O O O O O O O O Si Si Si Si O Si O Si Hf O O O Hf Hf O O O O O O Hf Hf O O O O O O O O O O O O O O O Hf Hf O O Hf Hf O O Hf Hf O O O Hf O O Hf Hf Hf O Hf O O O O O Hf O O Hf Hf O Hf O O O O Hf Hf O O Hf Hf O O O O O O B B O B Ti B O O O B O O Ti O B", "tags": "000100110111100000111011001101010000010101100100101111111100111110000000112212212121222121111221222222112111122221221122112121122211211112121112111111111111111111111", "positions_angstrom": [[3.497, 2.172, 6.394], [4.709, 10.22, 8.721], [0.591, 2.062, 8.756], [7.564, 2.659, 9.518], [2.102, 1.363, 6.404], [1.678, 7.81, 5.296], [0.721, 1.986, 10.404], [3.126, 3.458, 11.848], [9.574, 1.588, 8.412], [8.524, 0.456, 10.612], [6.845, 4.052, 9.902], [9.26, 3.194, 13.462], [5.475, 3.711, 10.706], [1.025, 2.388, 5.738], [9.637, 4.157, 6.487], [4.038, 8.484, 5.948], [7.383, 0.137, 8.363], [5.687, 0.768, 6.554], [4.693, 7.578, 10.994], [4.193, 4.511, 11.277], [10.415, 6.164, 10.424], [10.448, 8.305, 9.029], [4.72, 0.999, 9.698], [7.636, 5.073, 10.901], [1.365, 6.654, 7.676], [8.922, 6.267, 8.107], [8.148, 7.538, 10.224], [2.319, 7.791, 9.946], [2.509, 8.99, 6.054], [9.223, 6.662, 12.394], [2.26, 10.498, 5.528], [3.421, 1.193, 10.595], [4.19, 7.248, 8.324], [8.236, 1.189, 9.231], [9.948, 6.637, 5.761], [6.011, 10.142, 7.695], [7.526, 5.428, 6.067], [3.724, 7.006, 9.84], [5.747, 3.474, 6.468], [5.056, 9.595, 12.834], [4.978, 2.168, 7.008], [9.017, 2.154, 14.67], [0.278, 3.122, 12.82], [4.911, 2.234, 8.651], [9.001, 5.64, 6.615], [6.71, 7.076, 12.505], [5.216, 6.1, 6.428], [1.629, 1.094, 7.952], [0.671, 1.736, 12.026], [0.963, 3.523, 8.115], [5.103, 6.976, 12.455], [9.47, 7.065, 9.398], [5.755, 0.466, 12.407], [3.38, 1.887, 12.071], [7.867, 6.572, 11.513], [3.552, 5.416, 10.1], [4.656, 5.432, 12.51], [2.053, 1.236, 12.689], [6.573, 4.87, 8.521], [2.074, 9.091, 7.606], [7.273, 0.392, 12.966], [5.884, 0.699, 10.8], [8.322, 2.632, 12.248], [4.741, 1.637, 12.916], [8.512, 0.996, 12.116], [6.244, 4.941, 6.914], [4.938, 7.596, 6.956], [1.471, 7.997, 8.602], [6.199, 8.6, 7.228], [1.042, 6.544, 6.077], [1.518, 5.007, 5.794], [0.704, 3.779, 6.513], [9.872, 9.148, 19.616], [4.54, 2.963, 19.793], [6.268, 6.822, 21.85], [9.768, 4.299, 21.66], [6.219, 4.166, 19.536], [8.018, 5.707, 22.142], [8.014, 9.586, 23.596], [8.112, 10.645, 19.89], [6.268, 4.298, 21.658], [8.026, 5.471, 19.986], [2.768, 6.822, 21.852], [9.73, 2.354, 18.169], [4.517, 5.708, 22.142], [1.016, 0.459, 22.128], [8.021, 7.147, 23.662], [7.855, 2.991, 19.648], [9.767, 1.579, 21.842], [3.161, 8.165, 17.625], [8.05, 8.105, 19.843], [1.038, 4.268, 17.391], [4.455, 5.524, 19.96], [4.515, 9.587, 23.6], [4.518, 7.146, 23.665], [1.009, 5.336, 20.002], [6.265, 9.55, 21.647], [4.516, 4.333, 23.611], [9.768, 6.825, 21.84], [4.516, 1.891, 23.657], [9.768, 9.553, 21.645], [6.268, 8.297, 23.233], [4.586, 6.835, 18.288], [4.476, 10.681, 20.077], [2.768, 9.548, 21.646], [7.957, 6.724, 18.364], [9.896, 3.992, 19.516], [1.12, 2.846, 19.765], [6.118, 10.758, 18.209], [1.016, 5.707, 22.141], [9.768, 8.295, 23.227], [1.018, 4.333, 23.613], [1.017, 1.891, 23.659], [3.385, 5.236, 17.635], [2.768, 8.296, 23.233], [2.767, 1.574, 21.841], [9.507, 5.301, 17.851], [4.477, 1.437, 18.537], [9.768, 3.041, 23.24], [6.267, 3.04, 23.239], [1.537, 0.974, 16.265], [1.021, 1.425, 18.178], [8.016, 4.333, 23.615], [2.837, 2.652, 17.915], [2.766, 4.298, 21.657], [1.029, 8.12, 19.609], [0.582, 8.808, 16.06], [4.516, 0.458, 22.126], [1.013, 7.146, 23.662], [6.267, 1.574, 21.844], [7.902, 1.444, 18.326], [2.63, 4.212, 19.501], [8.017, 1.891, 23.661], [2.716, 9.151, 19.57], [0.998, 10.673, 19.943], [6.299, 5.486, 18.007], [2.051, 4.268, 14.858], [1.016, 9.586, 23.599], [2.344, 9.69, 16.261], [8.017, 0.461, 22.127], [4.52, 8.144, 19.842], [6.293, 7.957, 17.973], [6.286, 9.28, 19.563], [2.767, 3.04, 23.236], [2.896, 10.599, 18.111], [4.596, 3.346, 15.971], [3.643, 9.646, 14.784], [6.876, 2.913, 15.408], [10.176, 10.189, 17.815], [0.246, 5.96, 15.87], [5.865, 3.033, 16.318], [4.327, 8.997, 13.833], [0.965, 6.06, 12.638], [0.12, 5.21, 17.001], [2.87, 3.931, 16.452], [10.169, 9.008, 17.018], [9.318, 4.656, 14.079], [10.046, 0.67, 12.532], [4.357, 7.626, 13.747], [10.41, 6.305, 11.801], [6.122, 2.73, 17.687], [7.951, 1.027, 16.396], [0.604, 5.195, 14.238], [9.326, 8.085, 17.587], [7.946, 2.009, 15.497]]}, "run_times": ["melt and quench of 2 cells with the learned potential PET-MAD, 64 runs (165 atoms): 2,406 to 5,073 s each on 4 vCPUs (AMD EPYC, Intel Xeon).", "r²SCAN relaxation, 128 runs (165 atoms): 118 to 1,093 s each on 16 vCPUs (AMD EPYC, Intel Xeon).", "HSE06 single point, 4 runs (165 atoms): 463 to 652 s each on 16 vCPUs (AMD EPYC, Intel Xeon)."]}